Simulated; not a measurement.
{"formula": "FeCl2·2H2O", "space_group": "C2/m", "property": "magnetic ordering temperature, exchange couplings and magnons", "method": {"name": "r²SCAN+U+rVV10 (U = 2.5 eV on Fe) fit to collinear orders' energies, with a classical Monte Carlo", "program": "The DFT code and UppASD 6.0.2", "known_error": "On oxides and fluorides with a U it was mostly too low, and came within a quarter of the measured ordering temperature for 7 of 9 in our first test but only 1 of 11 in a second, where it gave 0.1 to 2 times the measured one, and it was far too high for a ferromagnetic iodide."}, "notes": ["The couplings are from the energies of collinear orders, with the relaxed crystal held. 18 runs were made, in cells of up to 36 atoms. The k-meshes have 24 to 48 points.", "The magnons are from linear spin-wave theory without anisotropy.", "The Curie–Weiss temperature is much rougher than an ordering temperature, and can have the wrong sign where couplings compete.", "A coupling's neighbours are the number of such pairs that an atom of its first site has, on average.", "With the same couplings, quantum spins S would have mean-field and Curie–Weiss temperatures (S + 1)/S times as large as these classical ones.", "With a U the couplings and magnons may still be too strong. Classical spins order too low, which can hide that in the temperature.", "The remaining notes are on the crystal's structure and ground state.", "In our tests on oxides, the gap in r²SCAN with a U missed measured ones by 0.5 eV on average, and was about as often too wide as too narrow.", "r²SCAN+U+rVV10 can choose the wrong magnetic order, or give one to a crystal that really has none."], "values": {"neel_temperature_K": 12, "mean_field_temperature_K": 19, "curie_weiss_temperature_K": 1.9, "model_keeps_the_order": true, "magnon_bandwidth_meV": 4.2, "fastest_magnon_speed_km_per_s": 0.84, "slowest_magnon_speed_km_per_s": 0.37, "mean_spins_with_what_they_induce_μB": {"Fe": 4.0}, "chief_couplings": [{"pair": "Fe–Fe", "distance_Å": 3.63, "neighbours": 2, "spins": "parallel", "J_meV": 1.58}, {"pair": "Fe–Fe", "distance_Å": 6.35, "neighbours": 4, "spins": "opposed", "J_meV": -0.48}, {"pair": "Fe–Fe", "distance_Å": 6.88, "neighbours": 4, "spins": "opposed", "J_meV": -0.06}, {"pair": "Fe–Fe", "distance_Å": 7.18, "neighbours": 2, "spins": "parallel", "J_meV": -0.06}, {"pair": "Fe–Fe", "distance_Å": 7.27, "neighbours": 2, "spins": "parallel", "J_meV": -0.19}]}, "measured": ["The measured Néel temperature is 23 K (quoted by Lowe et al., AIP Conference Proceedings, 1972).", "Measured: Curie-Weiss temperature 5 K (along perpendicular to alpha axis (alpha in ac plane, 32° from c)).", "Measured: Curie-Weiss temperature 12 K (along alpha axis (in ac plane, 32° from c))."], "structure": {"cell": {"a": 7.184, "b": 8.418, "c": 3.634, "beta": 97.61}, "sites": [["Fe", "2a", 0, 0, 0], ["O", "4g", 0, 0.2437, 0], ["H", "8j", 0.0841, 0.3121, 0.1629], ["Cl", "4i", 0.2442, 0, 0.5521]], "relaxed_in": "r²SCAN+U+rVV10 (U = 2.5 eV on Fe)", "starting_structure": "a measured one from the Crystallography Open Database"}, "ground_state": {"method": "r²SCAN+U+rVV10", "program": "dft", "energy_above_hull_meV_per_atom": 0, "magnetic_order": "antiferromagnetic"}, "notes_on_the_results": {"notes": ["They are fitted to E = −Σ J e·e over pairs of unit vectors, so a positive J favours parallel spins. There are 6 couplings, out to 7.3 Å, which take in those of longer bonds. Of the couplings, 1 is too small to tell from none, and taken as none. The fit misses the energies by 0.03 meV per spin, where those energies span 5.3 meV per spin.", "All of one atom's couplings add up to: Fe +4.85 meV. In such a sum each counts as positive where it favours this order. In the model, parallel spins lie 2.2 meV per spin above this order, with the structure held.", "In the model this order is stable against every small turn, so no spiral, canting or other order lies lower."]}, "run_times": {"this_property": ["r²SCAN+U+rVV10 single point, 18 runs (spin-polarised): from 5 s (18 atoms, 40 k-points) to 12 s (36 atoms, 24 k-points) on 16 vCPUs (AMD EPYC), summing to 2.8 min.", "UppASD, classical Heisenberg Monte Carlo temperature scan with the model's ground state and spin waves (2 spins and 14 couplings per cell, supercells of some thousands of spins): 16 s on 16 vCPUs (Intel Xeon).", "Together these used 49 vCPU-minutes."]}}